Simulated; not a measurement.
{"subject": "Diffusion of one Mo adatom on Ta(110) with Zn in a quarter of its top layer", "series": ["Adatoms on Ta(110) with Zn in a quarter of its top layer, in which the adatom changes", "Mo adatoms on Ta(110), with a solute in a quarter of its top layer, in which the solute changes"], "substrate": "The cell has Ta₆₀Zn₄ and one adatom, in 11.41 × 11.41 Å at 109°, and is 22.5 Å high. It was cut from the bcc crystal (a = 3.294 Å in r²SCAN+rVV10), with close-packed rows along x, and its lowest 32 atoms are held. The added element's arrangement is a chosen model, p(2×2), and wasn't compared with others, such as mixed, clustered or misfitted ones. The clean slab was relaxed in each semilocal method, also from one random shake, which found nothing lower by over 0.02 eV. No other reconstruction was tried, whatever the real face does.", "method": {"r²SCAN+rVV10": "Plane-wave PAW in the DFT code, with a cutoff of 450 eV (the middle of a smooth one), 3 × 3 k-points centred on Γ, Gaussian smearing of 0.15 eV extrapolated to zero, and a dipole correction. Spin is collinear, with a free moment. Each site and saddle is converged to 0.03 eV/Å on DFT's own forces, and each saddle's DFT curvature along its path is negative or nearly zero, unless a doubt says otherwise. Forces had an SCF tolerance of 1e-6 eV an atom, which is looser than the default. Each energy had the default, and the program's search for lower electronic states.", "PBEsol": "Converged in the same way at its own lattice constant (-0.4%), with a cutoff of 420 eV. Its points began at r²SCAN+rVV10's, and it had no search of its own for other sites or paths.", "RPBE": "Converged in the same way at its own lattice constant (+1.4%), with a cutoff of 420 eV. Its points began at r²SCAN+rVV10's, and it had no search of its own for other sites or paths.", "search": "The learned potential PET-MAD-S v1.6.0 and then PET-OMAD-S v1.0.0, corrected to this case's 33 r²SCAN+rVV10 points, proposed the structures. From 13 unlike places it found 2 sites and traced 5 paths between sites, and 2 exchanges with one surface atom, of which DFT followed the lowest if it came within about 0.6 eV of the hops. Every energy here is DFT's, but which sites a saddle joins, and the stability of each point in other directions, rest on that corrected potential.", "left_out": "The energies have no zero-point or thermal part, and no spin–orbit coupling. The cell is neutral, and the surface has no defects but those named."}, "known_errors": ["No measurement on a strained, capped, alloyed or partly covered metal was compared. Against 87 measured barriers on flat faces, mostly of metals, r²SCAN+rVV10's median error is 26% (0.08 eV), more often too high than too low, which misses our mark of 20%. Between cases that share an adatom or a substrate and differ by over 0.1 eV, it has the right order in 169 of 186 pairs, with a mean error of 47% of the mean difference. The measurements have errors too, and those of different laboratories sometimes differ severalfold. On the 67 that all three have, the median errors are 25% in r²SCAN+rVV10, 26% in PBEsol and 19% in RPBE.", "Against 26 measured adsorption energies of metal atoms, nearly all on metals, r²SCAN+rVV10's median error is 26% (0.53 eV; always guessing the measured median gives 15%), and it binds too strongly in 21. That misses our mark of 10%.", "A harder search from other starts, begun on another potential, was made for 24 random cases of this sort. It changed none of 31 barriers by over 0.03 eV, and 2 more had a value in only one of the searches. Rearranged structures are only met by chance, and it met one over 0.1 eV below the usual search's lowest in 1 of those cases. In one its lowest site was 1.6 eV (20%) higher.", "In 15 random cases on flat metals, two more layers with a finer k-mesh and more vacuum changed barriers by a mean of 0.01 eV (2% of their mean size) and at most 0.03 eV, and adsorption energies by a mean of 0.04 eV (1% or less of their mean size) and at most 0.14 eV. In 1 case the larger cell gave no barrier. In one more the two cells' lowest sites were unlike structures, 2.8 eV apart.", "In 11 random cases on flat metals, a wider cell changed barriers by a mean of 0.01 eV (3% of their mean size) and at most 0.07 eV, and adsorption energies by a mean of 0.04 eV (1% of their mean size) and at most 0.11 eV. In one more the two cells' lowest sites were unlike structures, 1.1 eV apart."], "meanings": "An adsorption energy is from the clean slab and the free atom, and is negative where the atom binds. A barrier for hopping is the highest saddle on the lowest route that was found from the adatom's lowest site to a copy of it, less that site's energy. A structure counts as rearranged, and not as a site, if an atom of the slab has left its place, or if the adatom lies over 2 Å below where it would touch the slab from above (by covalent radii). In an exchange the adatom takes a surface atom's place, and that atom becomes the adatom. Its barrier also counts from the lowest site.", "energies_eV": {"barrier for hopping, in the easiest direction": {"r²SCAN+rVV10": 1.251, "PBEsol": 1.257, "RPBE": 1.201}, "barrier for exchange with a surface atom": {"r²SCAN+rVV10": 1.11, "PBEsol": 1.005, "RPBE": 0.837}, "adsorption energy": {"r²SCAN+rVV10": -4.765, "PBEsol": -5.749, "RPBE": -4.545}, "energy after an exchange, from the adatom's lowest site": {"r²SCAN+rVV10": -1.658}}, "agreement_between_methods": ["The barrier for hopping spans 0.056 eV among these 3 methods, or 5% of their mean size.", "The adsorption energy spans 1.204 eV among these 3 methods, or 24% of their mean size.", "Of the easiest hop and exchange, exchange is lower in r²SCAN+rVV10, PBEsol and RPBE.", "They agree on the sign of each energy that more than one of them gives."], "rates_per_second": {"about": "At 25, 100, 250 and 400 °C, for crossing one copy of that saddle from the site that its barrier counts from, by transition-state theory with no tunnelling or recrossing. Every method takes r²SCAN+rVV10's prefactors, which treat the adatom alone, on a held slab, as a quantum harmonic oscillator. The prefactors haven't been checked against measurements, and an error of 0.1 eV in a barrier changes a rate 49-fold at 25 °C and 5.6-fold at 400 °C.", "hopping, in the easiest direction": {"prefactor": "7.2e12, 7.1e12, 7.0e12, 7.0e12 (from vibrations of 3.9, 4.6 and 5.9 THz at the site, and 3.5 and 4.4 THz across the saddle)", "r²SCAN+rVV10": "5.2e-9, 9.1e-5, 6.2e0, 3.0e3", "PBEsol": "4.1e-9, 7.5e-5, 5.5e0, 2.7e3", "RPBE": "3.6e-8, 4.3e-4, 1.9e1, 7.1e3", "fastest_over_slowest": "8.8, 5.7, 3.5, 2.6"}, "exchange with a surface atom": {"prefactor": "7.2e12, 7.1e12, 7.0e12, 7.0e12 (assumed to be that for hopping in the easiest direction, so these rates may be tenfold off or more)", "r²SCAN+rVV10": "1.2e-6, 7.3e-3, 1.4e2, 3.4e4", "PBEsol": "7.4e-5, 1.9e-1, 1.5e3, 2.1e5", "RPBE": "5.1e-2, 3.5e1, 6.1e4, 3.8e6", "fastest_over_slowest": "4.1e4, 4.9e3, 4.3e2, 1.1e2"}}, "routes_in_r²SCAN+rVV10": {"barrier for hopping, in the easiest direction": "Routes of this height span the whole plane. On the corrected potential one of them has 2 moves, of 2.6 and 3.1 Å, and advances by (-5.7, 0.0) Å.", "barrier for exchange with a surface atom": "On the corrected potential the Zn atom that is pushed out ends 3.4 Å from where the adatom was."}, "sites_and_saddles_in_r²SCAN+rVV10": {"lowest site": {"place": "a long bridge (the lattice's own site)", "nearest_neighbours_A": "1 Ta at 2.41, 1 Zn at 2.52, 2 Ta at 2.57", "height_over_the_clean_slab's_outermost_atom_A": 1.35, "most_displaced_atom_of_the_slab": "Ta, by 0.41 Å", "adatom's_Bader_charge_e": -0.46, "adatom's_Hirshfeld_moment_muB": 0.0, "change_in_the_work_function_eV": -0.22, "atoms_around_the_adatom_A": "Mo 0.00 0.00 0.00; Ta -1.10 -1.56 -1.47; Zn 1.19 1.68 -1.46; Ta 1.87 -1.12 -1.37; Ta -1.68 1.39 -1.37; Ta 0.06 0.08 -3.51"}, "saddle of the hop": {"energy_over_the_lowest_site_eV": 1.251, "place": "a short bridge", "nearest_neighbours_A": "1 Ta at 2.39", "height_over_the_clean_slab's_outermost_atom_A": 1.74, "most_displaced_atom_of_the_slab": "Ta, by 0.31 Å", "adatom's_Bader_charge_e": -0.26, "adatom's_Hirshfeld_moment_muB": 1.95, "cell's_moment_muB": 1.48, "change_in_the_work_function_eV": -0.3, "adatom's_rough_share_of_the_motion_along_the_path": 0.92, "atoms_around_the_adatom_A": "Mo 0.00 0.00 0.00; Ta 0.60 -1.37 -1.86; Zn -0.59 1.42 -1.97; Ta -2.22 -1.16 -1.68; Ta 2.13 1.30 -1.75; Ta 3.46 -1.29 -1.73; Ta -3.39 1.41 -1.81"}, "saddle of the exchange": {"energy_over_the_lowest_site_eV": 1.11, "nearest_neighbours_A": "1 Ta at 2.42, 1 Zn at 2.54, 2 Ta at 2.56", "height_over_the_clean_slab's_outermost_atom_A": 1.18, "most_displaced_atom_of_the_slab": "Zn, by 1.68 Å, with its neighbours 1 Mo at 2.54, 2 Ta at 2.68, 1 Ta at 2.74 Å", "adatom's_Bader_charge_e": -0.5, "adatom's_Hirshfeld_moment_muB": 0.02, "cell's_moment_muB": 0.32, "change_in_the_work_function_eV": -0.08, "adatom's_rough_share_of_the_motion_along_the_path": 0.25, "atoms_around_the_adatom_A": "Mo 0.00 0.00 0.00; Ta -1.20 -1.70 -1.25; Zn 1.46 2.08 0.07; Ta 1.77 -1.38 -1.24; Ta -1.89 1.21 -1.24; Ta -0.04 -0.05 -3.28; Ta 3.60 1.26 -1.32; Ta -0.02 3.83 -1.32"}, "end of the exchange": {"energy_over_the_lowest_site_eV": -1.658, "nearest_neighbours_A": "1 Zn at 2.62, 1 Ta at 2.70, 1 Ta at 2.71, 3 Ta at 2.72, 1 Ta at 2.76, 2 Ta at 3.23", "height_over_the_clean_slab's_outermost_atom_A": -0.06, "most_displaced_atom_of_the_slab": "Zn, by 2.62 Å, with its neighbours 1 Mo at 2.62, 1 Ta at 2.64, 2 Ta at 2.93 Å", "place": "in the place of the atom that it pushed out", "adatom's_Bader_charge_e": -0.68, "adatom's_Hirshfeld_moment_muB": 0.0, "change_in_the_work_function_eV": -0.05, "atoms_around_the_adatom_A": "Mo 0.00 0.00 0.00; Zn 0.99 1.39 1.99; Ta 0.90 -2.55 0.00; Ta -2.70 -0.01 0.01; Ta -0.92 -1.31 -2.20; Ta 2.72 0.07 0.04; Ta -0.84 2.59 0.04; Ta 0.97 1.38 -2.18; Ta -1.89 1.39 -2.23; Ta 1.94 -1.32 -2.23; Ta -1.93 -2.72 0.05; Ta 2.01 2.84 0.03"}, "other site 1": {"energy_over_the_lowest_site_eV": 0.514, "place": "0.2 Å from a long bridge (the lattice's own site)", "nearest_neighbours_A": "2 Ta at 2.45, 1 Ta at 2.66", "height_over_the_clean_slab's_outermost_atom_A": 1.63, "most_displaced_atom_of_the_slab": "Zn, by 0.25 Å", "adatom's_Bader_charge_e": -0.44, "adatom's_Hirshfeld_moment_muB": 0.0, "change_in_the_work_function_eV": -0.23, "atoms_around_the_adatom_A": "Mo 0.00 0.00 0.00; Ta 0.81 1.49 -1.77; Ta -1.14 -1.26 -1.77; Ta 1.76 -1.25 -1.56; Zn -1.95 1.38 -1.53; Ta -0.17 0.12 -4.00"}}, "clean_surface": {"work_function_eV": {"r²SCAN+rVV10": 4.52, "PBEsol": 4.47, "RPBE": 4.23}, "top_layer's_d_band_centre_from_the_Fermi_level_eV": {"r²SCAN+rVV10": {"Ta": 1.06, "Zn": -6.97}}}, "free_atom": {"moment_muB": {"r²SCAN+rVV10": 6.0, "PBEsol": 6.0, "RPBE": 6.0}}, "run_times": ["r²SCAN+rVV10 relaxation of a bulk metal in the DFT code (1 atoms): 12 s on 8 vCPUs (AMD EPYC).", "r²SCAN+rVV10 relaxation of a clean slab (64 atoms): 947 s on 16 vCPUs (AMD EPYC).", "search for sites and paths on the learned potential PET-MAD-S v1.6.0 (65 atoms): 289 s on 8 vCPUs (AMD EPYC).", "r²SCAN+rVV10 single points that steer the search in the DFT code, 5 runs (65 atoms): 537 to 1,780 s each on 16 vCPUs (AMD EPYC, AMD EPYC 9755, Intel Xeon).", "search for sites and paths on the learned potential PET-OMAD-S v1.0.0, corrected to the DFT points so far, 2 runs (65 atoms): 241 to 426 s each on 8 vCPUs (AMD EPYC, Intel Xeon).", "r²SCAN+rVV10 points that settle a minimum, and its search for lower states, in the DFT code, 3 runs (65 atoms): 1,972 to 2,432 s each on 16 vCPUs (AMD EPYC, Intel Xeon).", "r²SCAN+rVV10 points that settle a saddle, and its search for lower states, in the DFT code, 3 runs (65 atoms): 1,797 to 4,480 s each on 16 vCPUs (AMD EPYC, Intel Xeon).", "r²SCAN+rVV10 single point of a clean slab, with the search for lower states, in the DFT code (64 atoms): 3,345 s on 16 vCPUs (Intel Xeon).", "r²SCAN+rVV10 states of a free atom in the DFT code (1 atoms): 25 s on 8 vCPUs (AMD EPYC).", "r²SCAN+rVV10 single points for the adatom's vibrations in the DFT code, 2 runs (65 atoms): 324 to 1,158 s each on 16 vCPUs (AMD EPYC, AMD EPYC 9R45).", "PBEsol relaxation of a bulk metal in the DFT code (1 atoms): 8 s on 8 vCPUs (AMD EPYC).", "PBEsol relaxation of a clean slab, 2 runs (64 atoms): 82 to 552 s each on 16 vCPUs (AMD EPYC, Intel Xeon).", "PBEsol single point of a clean slab, with the search for lower states, in the DFT code (64 atoms): 881 s on 16 vCPUs (Intel Xeon).", "PBEsol states of a free atom in the DFT code (1 atoms): 10 s on 8 vCPUs (AMD EPYC).", "PBEsol points that settle a minimum, and its search for lower states, in the DFT code (65 atoms): 727 s on 16 vCPUs (AMD EPYC).", "PBEsol points that settle a saddle, and its search for lower states, in the DFT code, 3 runs (65 atoms): 939 to 2,042 s each on 16 vCPUs (AMD EPYC, AMD EPYC 9755, Intel Xeon).", "RPBE relaxation of a bulk metal in the DFT code (1 atoms): 9 s on 8 vCPUs (AMD EPYC).", "RPBE relaxation of a clean slab, 2 runs (64 atoms): 65 to 2,126 s each on 16 vCPUs (Intel Xeon).", "RPBE single point of a clean slab, with the search for lower states, in the DFT code (64 atoms): 1,277 s on 16 vCPUs (Intel Xeon Platinum 8375C).", "RPBE states of a free atom in the DFT code (1 atoms): 9 s on 8 vCPUs (AMD EPYC).", "RPBE points that settle a minimum, and its search for lower states, in the DFT code (65 atoms): 940 s on 16 vCPUs (Intel Xeon 6975P-C).", "RPBE points that settle a saddle, and its search for lower states, in the DFT code, 3 runs (65 atoms): 930 to 1,884 s each on 16 vCPUs (AMD EPYC)."]}